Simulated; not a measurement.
{"formula": "Th3AlC3", "space_group": "P4/mmm", "property": "plasma frequency and Fermi velocity", "method": {"name": "r²SCAN", "program": "The DFT code and BoltzTraP2 26.3.1", "known_error": "In our tests on 28 metals, its plasma frequencies missed the measured ones by 13% in the median and were mostly too high, most of all in the magnets Fe and FeSn, at 1.7 and 2.6 times the measured."}, "notes": ["BoltzTraP2 interpolated the bands from 360 irreducible k-points. The sums over the Fermi surface are at 300 K, without spin–orbit coupling. The plasma frequency is Drude's, unscreened. All electrons are taken to have one mean free path λ, which isn't calculated. Correlations that make electrons heavier are left out."], "structure": {"cell": {"a": 3.816, "c": 9.148}, "sites": [["Th", "1a", 0, 0, 0], ["Th", "2h", 0.5, 0.5, 0.2857], ["Al", "1b", 0, 0, 0.5], ["C", "1c", 0.5, 0.5, 0], ["C", "2g", 0, 0, 0.2763]], "relaxed_in": "r²SCAN", "starting_structure": "a calculated one from the Alexandria database"}, "values": {"plasma_frequency_eV": 3.06, "rms_fermi_velocity_1e5_m_per_s": 4.8, "resistivity_times_mean_free_path_1e-16_ohm_m2": 26.4, "lowest_plasma_frequency_eV": 2.78, "highest_plasma_frequency_eV": 3.2, "resistivity_times_mean_free_path_along_best_axis_1e-16_ohm_m2": 24.2, "resistivity_times_mean_free_path_along_worst_axis_1e-16_ohm_m2": 32.2}, "ground_state": {"method": "r²SCAN", "program": "dft", "energy_above_hull_meV_per_atom": 6, "magnetic_order": "none"}, "notes_on_the_results": {"notes": ["The plasma frequency is 3.20 eV in the ab plane and 2.78 along c, with a root mean square of 3.06. On their own k-mesh, these sums have 0.30 states per eV and atom at the Fermi level.", "The resistivity times λ is 24.2 × 10⁻¹⁶ Ω m² in the ab plane and 32.2 along c, with a harmonic mean of 26.4."]}, "run_times": {"this_property": ["r²SCAN single point with band energies, 2 runs (7 atoms, 300 k-points): 9 s (bands at 147 k-points) and 14 s (bands at 72 k-points) on 4 vCPUs (Intel Xeon).", "r²SCAN single point with band energies, 3 runs (7 atoms, 300 k-points): from 9 s (bands at 360 k-points) to 11 s (bands at 320 k-points) on 16 vCPUs (Intel Xeon), summing to 30 s.", "BoltzTraP2, band interpolation and Boltzmann transport, 3 runs (7 atoms, 6 bands): from 5 s (360 irreducible k-points) to 7 s (147 irreducible k-points) on 4 vCPUs (AMD EPYC), summing to 18 s.", "Together these used 11 vCPU-minutes."]}}